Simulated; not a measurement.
{"formula": "Sr4Cu3Mn2O4S4", "space_group": "Ibam", "property": "magnetic moments under pressure", "method": {"name": "r²SCAN, from cells of slightly less and more volume with the shape and atoms relaxed, at 0 K", "program": "dft", "known_error": "In our tests of r²SCAN on three strongly magnetic metals, the net moment's fall with pressure was within 12% of the measured one in two of them, but three times too small in YFe₂, and in 29 crystals whose d ln m/d ln V was 1 or more, another meta-GGA found no magnetic order in half, and typically differed by a factor of two in the rest."}, "notes": ["The remaining notes are on the crystal's structure and ground state.", "r²SCAN can give a metal moments that are too large, or that the real one lacks, and can choose the wrong order."], "caution": "The crystal's structure or ground state is in some doubt; see the notes after the results.", "structure": {"cell": {"a": 5.643, "b": 11.289, "c": 17.221}, "sites": [["Sr", "16k", 0.2435, 0.3763, 0.0999], ["Cu", "4a", 0, 0, 0.25], ["Cu", "8g", 0, 0.2553, 0.25], ["Mn", "8j", 0.2453, 0.1259, 0], ["O", "4c", 0, 0, 0], ["O", "4d", 0.5, 0, 0], ["O", "8j", 0.007, 0.7503, 0], ["S", "16k", 0.2419, 0.1271, 0.1718]], "relaxed_in": "r²SCAN", "starting_structure": "a calculated one from the Materials Project"}, "values": {"log_moment_slope_with_log_volume": 0.1, "hydrostatic_bulk_modulus_GPa": 88.1}, "ground_state": {"method": "r²SCAN", "program": "dft", "energy_above_hull_meV_per_atom": 21, "magnetic_order": "antiferromagnetic", "kind_of_order_is_decided_in_this_method": false}, "notes_on_the_results": {"notes": ["With 2% less and more volume (steps of 0.02 in ln V), and the shape and atoms relaxed, in the same magnetic order, the pressure changes by +1.84 and −1.68 GPa, which is a bulk modulus of 88.1 GPa. Each 1% of volume changes a by 0.20%, b by 0.20% and c by 0.59%.", "The integral of the spin density's size, which is 0.54 μB per atom, changes by −0.20% when squeezed and by +0.20% when stretched, so d ln m/d ln V is 0.10.", "The remaining notes are on the crystal's structure and ground state.", "The magnetic order is undecided, since the lowest states are too close to rank with confidence."]}, "run_times": {"this_property": ["r²SCAN relaxation in a fixed cell, 6 runs (68 atoms, 84 k-points, spin-polarised): from 3.4 min (1 step) to 13 min (4 steps) on 16 vCPUs, summing to 50 min."]}}